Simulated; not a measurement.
{"formula": "Ge2OF4", "space_group": "Cc", "property": "electric field gradients and quadrupole couplings", "method": {"name": "r²SCAN+rVV10", "program": "dft", "known_error": "In our tests on 74 crystals, 83 quadrupole couplings of various elements lay typically 10% from the measured ones, and within 25% four times in five, though small ones can be far off."}, "notes": ["The gradients are for atoms at rest. Vzz is the tensor's principal value of largest size. A coupling is the size of eQVzz/h, for the isotope's tabulated quadrupole moment Q (Stone, IAEA, INDC(NDS)-0833, 2021). A site's number counts its element's sites in the structure's order.", "The remaining notes are on the crystal's structure and ground state.", "The gap of a halide in r²SCAN+rVV10 is typically 25 to 35% too narrow, by our tests."], "caution": "Some of these results are doubtful; see the notes after them.", "values": {"sites": {"Ge1": {"Vzz_1e21_V_per_m2": -23.5, "asymmetry": 0.32, "isotope": "73Ge", "quadrupole_coupling_size_MHz": 111, "highest_NQR_line_MHz": 18.4}, "Ge2": {"Vzz_1e21_V_per_m2": -10.0, "asymmetry": 0.44, "isotope": "73Ge", "quadrupole_coupling_size_MHz": 47.5, "highest_NQR_line_MHz": 7.8}, "O": {"Vzz_1e21_V_per_m2": 13.4, "asymmetry": 0.32, "Vzz_axis": "towards a neighbouring Ge", "isotope": "17O", "quadrupole_coupling_size_MHz": 8.3, "highest_NQR_line_MHz": 2.44}, "F1": {"Vzz_1e21_V_per_m2": 17.1, "asymmetry": 0.03}, "F2": {"Vzz_1e21_V_per_m2": 17.3, "asymmetry": 0.05}, "F3": {"Vzz_1e21_V_per_m2": 8.66, "asymmetry": 0.9}, "F4": {"Vzz_1e21_V_per_m2": 15.1, "asymmetry": 0.12}}}, "structure": {"cell": {"a": 5.458, "b": 18.703, "c": 5.25, "beta": 121.46}, "sites": [["Ge", "4a", 0, 0.0539, 0], ["Ge", "4a", 0.0361, 0.335, 0.6985], ["O", "4a", 0.249, 0.1264, 0.1844], ["F", "4a", 0.0463, 0.3283, 0.3803], ["F", "4a", 0.1176, 0.253, 0.8659], ["F", "4a", 0.2304, 0.0105, 0.8584], ["F", "4a", 0.3431, 0.3844, 0.9287]], "relaxed_in": "r²SCAN+rVV10", "starting_structure": "a calculated one from the Alexandria database"}, "ground_state": {"method": "r²SCAN+rVV10", "program": "dft", "energy_above_hull_meV_per_atom": 121, "magnetic_order": "none"}, "notes_on_the_results": {"notes": ["By Löwdin's projections, O's p orbital along the axis of Vzz holds 1.47 electrons, and the two across it 1.79 each on average. These counts move charge from anions to cations, so they compare only between sites with like neighbours, and to about 0.03 electron. In our tests such counts followed large changes of a gradient, but not always those of about 10%.", "Where the asymmetry is near 1, Vzz's sign and axis say little.", "The remaining notes are on the crystal's structure and ground state.", "The crystal's relaxation moved far from the starting structure."]}, "run_times": {"this_property": ["r²SCAN+rVV10 single point with electric field gradients (14 atoms, 189 k-points): 15 s on 16 vCPUs (AMD EPYC).", "r²SCAN+rVV10 single point (14 atoms, 189 k-points): 19 s on 16 vCPUs (AMD EPYC).", "Together these used 9.1 vCPU-minutes."]}}